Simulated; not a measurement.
{"formula": "NaYbMo2O8", "space_group": "I-4", "property": "electric field gradients and quadrupole couplings", "method": {"name": "r²SCAN", "program": "dft", "known_error": "In our tests on 74 crystals, none a known magnet or with a U, 83 quadrupole couplings lay typically 10% from the measured ones, but small ones can be far off, and in four salts with nearly degenerate d orbitals Fe's Mössbauer splittings were mostly 1.6 to 3 times too large."}, "notes": ["The gradients are for atoms at rest. Vzz is the tensor's principal value of largest size. A coupling is the size of eQVzz/h, for the isotope's tabulated quadrupole moment Q (Stone, IAEA, INDC(NDS)-0833, 2021). A site's number counts its element's sites in the structure's order.", "Spin–orbit coupling is left out, which can move the gradients at and beside Yb. In our tests it moved some heavy elements' by next to nothing, and Bi's in Bi₂Se₃ by over half.", "The gradients are those of the magnetic state, whose order, uneven filling of the orbitals or slight distortion can give a site a gradient or an asymmetry that the structure's symmetry forbids. Where it makes a site's atoms differ, the largest is given. An NQR line leaves out the hyperfine field of that order, which would split it.", "The remaining notes are on the crystal's structure and ground state.", "r²SCAN binds trivalent Yb too weakly, by about 0.6 eV for each Yb atom beyond its usual error, and divalent YbCl₂ by 0.4, in our tests against measurement. It also puts Yb's filled 4f levels too high, which narrows the gap of a compound of divalent Yb or closes it.", "Beside the open 4f shell of trivalent Ce, Eu or Yb, the gap in r²SCAN usually opens at the 4f levels, and was 4 to 8 times too narrow in our tests on five oxides.", "r²SCAN can choose the wrong magnetic order, or give one to a crystal that really has none."], "caution": "The crystal's structure or ground state is in some doubt; see the notes after the results.", "structure": {"cell": {"a": 5.146, "c": 11.139}, "sites": [["Na", "2a", 0, 0, 0], ["Yb", "2c", 0, 0.5, 0.25], ["Mo", "2b", 0, 0, 0.5], ["Mo", "2d", 0, 0.5, 0.75], ["O", "8g", 0.1481, 0.2442, 0.41], ["O", "8g", 0.1654, 0.7458, 0.8321]], "relaxed_in": "r²SCAN", "starting_structure": "a guess, made by putting other elements into another crystal's structure, and relaxing or resizing it with learned potentials"}, "values": {"sites": {"Na": {"Vzz_1e21_V_per_m2": -0.36, "asymmetry": 0.0, "Vzz_axis": "along c", "isotope": "23Na", "quadrupole_coupling_size_MHz": 0.909, "highest_NQR_line_MHz": 0.455}, "Yb": {"Vzz_1e21_V_per_m2": null}, "Mo1": {"Vzz_1e21_V_per_m2": 1.55, "asymmetry": 0.0, "isotope": "95Mo", "quadrupole_coupling_size_MHz": 0.825, "highest_NQR_line_MHz": 0.248}, "Mo2": {"Vzz_1e21_V_per_m2": 12.5, "asymmetry": 0.0, "isotope": "95Mo", "quadrupole_coupling_size_MHz": 6.64, "highest_NQR_line_MHz": 1.99}, "O1": {"Vzz_1e21_V_per_m2": 3.21, "asymmetry": 0.26, "isotope": "17O", "quadrupole_coupling_size_MHz": 1.99, "highest_NQR_line_MHz": 0.588}, "O2": {"Vzz_1e21_V_per_m2": 3.15, "asymmetry": 0.49, "isotope": "17O", "quadrupole_coupling_size_MHz": 1.95, "highest_NQR_line_MHz": 0.561}}}, "ground_state": {"method": "r²SCAN", "program": "dft", "energy_above_hull_meV_per_atom": 0, "magnetic_order": "ferromagnetic", "kind_of_order_is_decided_in_this_method": false}, "notes_on_the_results": {"notes": ["In 10²¹ V/m², Vzz comes out as −7.0 (asymmetry 0.00) at Yb. That isn't given as a value, since the f shell may be partly filled, and this calculation can't be relied on for which of its orbitals are filled.", "The remaining notes are on the crystal's structure and ground state.", "The magnetic order is undecided, since the lowest states are too close to rank with confidence."]}, "run_times": {"this_property": ["r²SCAN single point with electric field gradients (12 atoms, 256 k-points, spin-polarised): 3.9 min on 4 vCPUs (Intel Xeon)."]}}